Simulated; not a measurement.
{"formula": "Am4Pd3Au", "space_group": "Pmm2", "property": "Mössbauer parameters", "of": {"nucleus": "197Au"}, "method": {"name": "r²SCAN", "program": "dft", "known_error": "Those of linear gold(I) were 11 to 38% too small, and those of square-planar gold(III) up to 1.9 mm/s off, most of all where the measured one is near zero. These runs use the DFT code's usual PAW data, as the ground state did."}, "notes": ["The hyperfine field rests on the calculated magnetic order, leaves out its orbital and dipolar parts, which can be as large, and isn't given as a value. It has hardly been tested at this nucleus, and may be several times off.", "Spin–orbit coupling is left out, which can move the gradients at and beside Am and Au. In our tests it moved some heavy elements' by next to nothing, and Bi's in Bi₂Se₃ by over half.", "The gradients are those of the magnetic state, whose order, uneven filling of the orbitals or slight distortion can give a site a gradient or an asymmetry that the structure's symmetry forbids.", "The line was fitted to shifts from −1.47 to +2.45 mm/s, so one outside that range may be further off.", "The remaining notes are on the crystal's structure and ground state.", "One compound that might be among its lowest competing phases, Am₁₀Pd₂₁ (structure by analogy, space group C2/m, with 62 atoms in its primitive cell), went uncalculated, so the energy above the hull may be too low.", "Nearly all the compounds of Am from which the hull is built are copies of like elements' compounds, so a missing competing phase is likelier than usual.", "A partly filled 5f shell has several states in r²SCAN, and a calculation can end in one that is up to 0.1 eV per atom above the lowest, with another gap and another ranking of the magnetic orders. In our tests, r²SCAN's volumes for metals with moments on americium ran from 4 to 15% too large. In our tests against measurement, r²SCAN bound trivalent americium too weakly, by about 0.8 eV for each Am atom, and tetravalent by 0.4. So it can make americium divalent where it really isn't.", "The ground state's moments on americium are the spins alone, without the orbital moments that spin–orbit coupling brings. In trivalent americium, the usual kind, the orbital moment cancels the spin, so americium may really have no moment.", "DFT can miss strong correlation in the 5f bands of americium, so the real states at the Fermi level may be quite different.", "r²SCAN can give a metal moments that are too large, or that the real one lacks, and can choose the wrong order."], "caution": "The crystal's structure or ground state is in some doubt; see the notes after the results.", "values": {"sites": {"Au": {"isomer_shift_mm_per_s": null, "quadrupole_splitting_mm_per_s": 1.97, "Vzz_1e21_V_per_m2": 18.5, "asymmetry": 0.08, "Vzz_axis": "along a", "contact_hyperfine_field_T": null}}}, "structure": {"cell": {"a": 4.04, "b": 4.398, "c": 11.067}, "sites": [["Am", "1a", 0, 0, 0], ["Am", "1b", 0, 0.5, 0.2912], ["Am", "1c", 0.5, 0, 0.5051], ["Am", "1d", 0.5, 0.5, 0.781], ["Pd", "1a", 0, 0, 0.7252], ["Pd", "1b", 0, 0.5, 0.5645], ["Pd", "1c", 0.5, 0, 0.2285], ["Au", "1d", 0.5, 0.5, 0.0669]], "relaxed_in": "r²SCAN", "starting_structure": "a guess, made by putting other elements into another crystal's structure, with its cell estimated from like compounds, by learned potentials and a fit to DFT's volumes"}, "ground_state": {"method": "r²SCAN", "program": "dft", "energy_above_hull_meV_per_atom": 0, "magnetic_order": "ferromagnetic"}, "notes_on_the_results": {"notes": ["The parameters are for atoms at rest. Velocities are for the γ ray of 77.3 keV. The splitting has the sign of eQVzz, for the ground level's tabulated quadrupole moment Q of +547 mb (Stone, IAEA, INDC(NDS)-0833, 2021).", "At Au the isomer shift comes out as +7.48 mm/s.", "At Au the calculation gives a contact hyperfine field of −136.0 T, counted as positive along the crystal's net spin moment.", "By Löwdin's projections in the DFT code, Au's d orbitals hold 9.57 electrons, and dxy + dx²−y² − (dxz + dyz)/2 − dz² is −0.01, with z along the axis of Vzz. These counts move charge from anions to cations, so they compare only between sites with like neighbours, and to about 0.03 electron. A positive imbalance makes Vzz more positive, but uneven p orbitals, which aren't counted, often outweigh it.", "The isomer shift is against a source in Pt, from the density at the nucleus by a straight line that is fitted to the measured shifts of 12 sites. It misses those by nearly a fifth of their range, so the shift isn't given as a value.", "The remaining notes are on the crystal's structure and ground state.", "Spin–orbit coupling takes the ground state's density of states at the Fermi level from 0.61 to 1.22 per eV per atom. So large a change may come from a sharp peak, and is then unreliable."]}, "run_times": {"this_property": ["r²SCAN single point with electric field gradients (8 atoms, 2,100 k-points, spin-polarised): 3.1 min on 16 vCPUs (Intel Xeon).", "r²SCAN single point with electric field gradients on a coarser k-mesh as a check (8 atoms, 880 k-points, spin-polarised): 2.1 min on 16 vCPUs (Intel Xeon).", "r²SCAN single point (8 atoms, 432 k-points, spin-polarised): 2.9 min on 16 vCPUs (Intel Xeon).", "Together these used 2.2 vCPU-hours."]}}